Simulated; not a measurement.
{"formula": "V8Cr2Ir", "space_group": "C2/m", "property": "surface energy and work function", "of": {"face": "(5 1 -1)", "termination": "V8Cr2Ir, with V8Cr2Ir at 2.09 Å beneath it as cut"}, "method": {"name": "r²SCAN on a slab", "program": "dft", "known_error": "In our r²SCAN tests, work functions were 0.2 eV too low on average and up to 0.7 (37 faces of 16 crystals), and five elements' mean surface energies within 21% of measurement; compounds' are untested."}, "notes": ["The slab has no spin, so any moment that Cr would take up at the face is left out.", "The surface stress is rough: in our test on one face of a metal, it went from 0.8 to 1.9 N/m with the mesh and the thickness.", "The cut breaks 34.1 V–V (2.52 to 3.08 Å), 17.8 V–Cr (2.50 to 2.96 Å), 8.9 V–Ir (2.57 to 2.98 Å), 3.0 Cr–Ir (2.97 Å) and 1.5 Cr–Cr (2.97 Å) bonds per nm², for the two new faces together.", "The slab is bare and stoichiometric. A learned potential (PET-OMat) chose its cut and starting positions, from which r²SCAN relaxed it. A reconstruction may have been missed, and no other thickness was tried.", "The values leave out spin–orbit coupling.", "The remaining notes are on the crystal's structure and ground state.", "r²SCAN puts the magnetic metals Cr, Fe and Co too low in energy beside many of their compounds, so one that has been made can seem unstable, most of all where that element is among its competing phases."], "values": {"surface_energy_J_per_m2": 3.03, "work_function_eV": 4.8, "tensile_surface_stress_averaged_over_directions_N_per_m": 3.2, "outer_atoms_move_out_from_slab_middle_A": {"V": -0.04, "Cr": -0.13, "Ir": -0.12}}, "structure": {"cell": {"a": 12.269, "b": 4.144, "c": 6.463, "beta": 120.59}, "sites": [["V", "4i", 0.096, 0, 0.4604], ["V", "4i", 0.1832, 0, 0.9154], ["V", "4i", 0.3588, 0, 0.8057], ["V", "4i", 0.4511, 0, 0.2754], ["Cr", "4i", 0.2749, 0, 0.3647], ["Ir", "2a", 0, 0, 0]], "relaxed_in": "r²SCAN", "starting_structure": "a guess, made by putting other elements into another crystal's structure, and relaxing or resizing it with learned potentials", "slab": {"atoms": 55, "thickness_A": 10.5, "surface_cell": {"a": 7.68, "b": 8.81, "gamma": 93.5}}}, "ground_state": {"method": "r²SCAN", "program": "dft", "energy_above_hull_meV_per_atom": 20, "magnetic_order": "none"}, "run_times": {"this_property": ["The learned potential PET-OMat, first guess at the structure, which DFT may not use (11 atoms): 11 s on 4 vCPUs (AMD EPYC).", "The learned potential PET-OMat, screening and relaxations of candidate slabs, 3 runs (at most 112 atoms): from 28 s (1 face) to 4.0 min (20 faces) on 16 vCPUs, summing to 4.9 min.", "r²SCAN relaxation in a fixed cell, 3 runs (55 atoms, cell with vacuum, 5 steps): from 97 s (25 k-points) to 2.6 min (27 k-points) on 16 vCPUs (Intel Xeon), summing to 6.1 min.", "r²SCAN single point, 6 runs: from 97 s (11 atoms, 1,736 k-points) to 3.2 min (55 atoms, 56 k-points, cell with vacuum) on 16 vCPUs (Intel Xeon), summing to 15 min.", "Together these used 6.9 vCPU-hours.", "These runs were for 3 cuts of its faces together."]}}